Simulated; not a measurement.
{"material": "amorphous H₃₅C₂₇B₂₀N₁₈ at 2.820 g/cm³", "nominal_atomic_percent": {"B": 20.0, "C": 27.0, "H": 35.0, "N": 18.0}, "how_its_cells_were_made": "Learned potentials (NEPs) cooled 6 melts of about 133 atoms (starting temperature 4000 K) at 8.8 to 560 K/ps, at the stated density. Of several coolings of each, the amorphous one of lowest energy was annealed by the learned potential PET-MAD. The amorphous ones were 6 from NEP89. VASP, in r²SCAN+rVV10 without spin, then relaxed each glass's atoms at 0 K. Springs hindered gas molecules from forming while it was hot. The density is an input. So fast a quench leaves far more dangling bonds than a real film has, and the composition may really crystallise or unmix.", "cell": "Number 6 of 6. One cell's values scatter about the glass's.", "atoms_in_the_cell": {"B": 27, "C": 36, "H": 47, "N": 24}, "structure": {"method": "A learned potential's quench, last relaxed in r²SCAN+rVV10 by our DFT code.", "cubic_cell_side_angstrom": 8.673, "positions_angstrom": {"B": [[2.98, 7.53, 4.13], [7.97, 2.01, 0.62], [7.12, 2.79, 2.51], [7.21, 7.14, 4.45], [4.68, 0.68, 3.08], [3.83, 7.96, 8.08], [1.8, 2.34, 0.0], [2.25, 4.55, 7.65], [6.46, 0.43, 8.28], [5.07, 8.26, 5.27], [0.37, 6.87, 6.42], [7.94, 1.36, 4.47], [8.04, 1.52, 6.71], [0.59, 5.82, 4.26], [5.86, 6.76, 6.86], [7.77, 0.38, 2.81], [7.92, 5.52, 2.34], [3.88, 3.61, 0.75], [4.68, 4.42, 6.51], [1.44, 0.22, 2.56], [7.83, 7.02, 0.43], [0.87, 1.92, 2.35], [3.48, 5.21, 2.99], [0.15, 3.5, 6.43], [1.82, 5.7, 2.25], [6.29, 3.61, 4.88], [0.44, 0.22, 6.55]], "C": [[5.87, 5.29, 0.04], [0.05, 5.71, 7.47], [3.75, 5.99, 0.33], [2.7, 2.88, 5.87], [3.0, 1.48, 6.3], [6.59, 7.55, 7.94], [5.38, 7.3, 1.43], [1.53, 6.07, 0.78], [6.96, 4.23, 0.28], [4.04, 0.76, 8.33], [5.38, 0.84, 6.15], [0.14, 5.87, 0.27], [4.42, 2.83, 1.96], [2.43, 7.43, 7.77], [5.07, 3.82, 2.89], [2.85, 2.18, 3.57], [2.51, 6.0, 8.29], [4.19, 4.16, 4.09], [6.56, 1.27, 6.97], [5.39, 0.08, 1.78], [5.48, 6.39, 2.64], [6.36, 6.71, 0.48], [5.38, 2.35, 0.85], [5.24, 0.9, 0.53], [1.53, 7.79, 6.67], [1.03, 3.47, 4.23], [4.62, 4.95, 0.78], [0.41, 1.41, 5.48], [8.11, 4.77, 1.0], [4.81, 5.13, 2.23], [6.76, 2.91, 0.97], [6.85, 6.2, 3.19], [1.15, 2.74, 5.5], [8.49, 8.33, 0.75], [3.23, 6.64, 5.38], [4.26, 1.39, 7.0]], "H": [[1.39, 0.4, 4.68], [3.29, 7.09, 2.19], [5.89, 2.67, 5.43], [0.15, 3.95, 1.16], [5.51, 6.15, 5.04], [8.31, 2.59, 7.37], [6.49, 0.24, 2.01], [1.95, 7.89, 8.6], [2.52, 4.53, 2.46], [2.31, 8.5, 1.88], [2.57, 1.31, 4.09], [7.02, 1.97, 4.81], [6.92, 4.33, 6.54], [5.36, 3.46, 6.92], [2.21, 1.11, 6.89], [2.5, 6.11, 5.92], [4.91, 6.85, 3.42], [0.74, 8.45, 0.21], [0.13, 0.82, 7.6], [4.36, 2.36, 4.83], [6.7, 5.33, 3.82], [7.26, 3.93, 7.96], [5.0, 2.86, 8.57], [7.79, 5.0, 5.42], [1.39, 2.31, 7.6], [2.21, 0.43, 0.36], [6.33, 0.34, 4.05], [7.67, 7.5, 7.66], [2.01, 4.01, 1.02], [0.92, 7.71, 4.18], [7.68, 5.52, 7.29], [5.37, 1.46, 5.26], [3.96, 5.93, 5.06], [1.62, 7.1, 1.08], [3.7, 7.21, 6.15], [4.55, 2.41, 7.17], [3.06, 1.36, 1.34], [2.1, 8.07, 5.83], [8.08, 8.28, 6.32], [5.54, 1.37, 3.6], [1.51, 4.77, 5.73], [6.28, 2.28, 7.29], [0.01, 3.63, 3.93], [3.06, 0.84, 5.44], [4.67, 7.61, 7.25], [0.11, 7.28, 2.47], [2.51, 4.92, 4.43]], "N": [[4.18, 8.44, 4.15], [1.53, 4.8, 4.7], [0.81, 4.53, 7.17], [5.43, 5.47, 7.31], [8.12, 1.8, 2.97], [2.8, 1.23, 0.3], [0.53, 5.7, 2.89], [8.48, 6.58, 5.08], [6.35, 3.46, 3.4], [3.72, 1.75, 2.58], [4.15, 7.18, 0.66], [5.94, 7.04, 5.41], [7.28, 8.63, 4.1], [5.12, 4.58, 5.07], [3.54, 2.93, 4.59], [7.51, 4.06, 5.74], [0.66, 2.25, 0.95], [7.62, 0.69, 0.48], [2.87, 6.56, 2.94], [0.12, 8.26, 2.16], [3.19, 4.01, 6.62], [2.51, 3.64, 0.23], [1.67, 8.36, 3.95], [1.72, 2.9, 3.12]]}}, "density": {"method": "It's an input.", "g_per_cm3": 2.82}, "pressure": {"method": "The static pressure at that density, in r²SCAN+rVV10 by our DFT code.", "known_error": "It was within 1.5 GPa of VASP's in 19 films. It depends on the quench, and isn't a prediction of a deposited film's stress.", "caution": "Some of these results are doubtful; see the notes after them.", "gpa": 43.2, "notes_on_the_results": {"caution": ["At this density the quenched network is strongly compressed, so the values below aren't those of a film that is free of stress."]}}, "thermal_conductivity": {"method": "Calculated by the harmonic theory of Allen and Feldman, in r²SCAN+rVV10 without spin, by our plane-wave PAW DFT code. That relaxed the cell's atoms again at its volume, to 0.003 eV/Å, and found its force constants by perturbation theory, at 500 eV and the k-point (¼, ¼, ¼). They were interpolated to 4×4×4 wavevectors. The long-ranged forces of the Born charges are left out in this cell, where the filled and empty levels at that k-point, which may be a defect's, lie within 0.5 eV, and the levels there are smeared by 0.05 eV. A mode's diffusivity sums its couplings to the others by the heat flux, and we gave that sum's delta function a Gaussian's standard deviation of 2.7 meV, which is four spacings of the lower half of the modes. The modes have Bose–Einstein statistics, and the structure is frozen at every temperature. Anharmonicity, the long free paths of sound waves, any electrons' heat and a film's interfaces are left out.", "known_error": "It failed its check, and can read far too low. For 17 films of silicon nitride, silicon and carbon at room temperature, it gave a median 0.7 of the measured value, and 0.4 to 1.0 for eight in ten. It told them apart no better than one constant does. Hydrogenated silicon came out at a third of the measured value, and a bulk diamond-like carbon at under a tenth. Three carbon films read 0.8 to 1.5 at room temperature, and 0.4 to 0.9 at 100 K.", "cautions": ["Some of these results are doubtful; see the notes after them."], "at_300_k_w_per_m_k": 1.91, "along_x_y_and_z_at_300_k_w_per_m_k": [2.07, 1.81, 1.85], "by_temperature_w_per_m_k": {"100 K": 0.459, "150 K": 0.871, "200 K": 1.27, "250 K": 1.62, "300 K": 1.91, "400 K": 2.36, "500 K": 2.66, "600 K": 2.86}, "notes_on_the_results": {"cautions": ["In this cell, halving or doubling the Gaussian changes the value at 300 K by 13%.", "In this cell, halving or doubling the Gaussian changes the value at 100 K by 38%."]}}, "run_times": ["r²SCAN+rVV10 relaxation, perturbation theory and Allen–Feldman sums in our DFT code (134 atoms): 470 s on 16 vCPUs (AMD EPYC)."]}